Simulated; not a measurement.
{"formula": "InVMo2O8", "space_group": "P-3m1", "property": "lattice thermal conductivity", "of": {"temperature_K": 300}, "method": {"name": "harmonic phonons by finite displacements in r²SCAN+U", "program": "Our DFT code for the forces and phonopy 4.13 for the interpolation, with our own scripts for the force constants and sums", "known_error": "In our tests of r²SCAN, 11 of 136 crystals with a measured structure had an imaginary mode, and in 7 crystals whose lowest mode was at 20i to 73i cm⁻¹, VASP's lay within 9 cm⁻¹ of it."}, "notes": ["Its magnetic state has less symmetry than its space group, as has any distortion that comes with it, which can split modes, and where it makes two kinds of one named point, the softer is listed.", "The remaining notes are on the crystal's structure and ground state.", "In our tests on oxides, the gap in r²SCAN with a U missed measured ones by 0.5 eV on average, and was about as often too wide as too narrow.", "r²SCAN+U can choose the wrong magnetic order, or give one to a crystal that really has none."], "caution": "The crystal's structure or ground state is in some doubt; see the notes after the results.", "values": {"conductivity_W_per_m_K": null}, "structure": {"cell": {"a": 5.702, "c": 7.234}, "sites": [["In", "1a", 0, 0, 0], ["V", "1b", 0, 0, 0.5], ["Mo", "2d", "1/3", "2/3", 0.2598], ["O", "2d", "1/3", "2/3", 0.0218], ["O", "6i", 0.162, 0.838, 0.3374]], "relaxed_in": "r²SCAN+U (U = 1 eV on V and 2.7 eV on Mo)", "starting_structure": "a calculated one from the Open Quantum Materials Database"}, "ground_state": {"method": "r²SCAN+U", "program": "our DFT code", "energy_above_hull_meV_per_atom": 193, "magnetic_order": "antiferromagnetic"}, "notes_on_the_results": {"notes": ["No conductivity was calculated, since the Boltzmann equation needs every phonon to be real.", "There are imaginary modes at 5 of the 6 wavevectors that were calculated. The lowest calculated mode is 50i cm⁻¹ at M. It has 54% of its kinetic energy on O and 35% on In. O moves furthest. So the crystal would distort at 0 K, unless zero-point motion prevents it. Heat can make such a structure stable, which harmonic phonons can't show. The interpolation between the waves goes down to 67i cm⁻¹, which may be its own error.", "The remaining notes are on the crystal's structure and ground state.", "In its magnetic order, a distortion shifts atoms by up to 0.02 Å, which is averaged out in the structure that is given."]}, "run_times": {"this_property": ["Our DFT code, r²SCAN+U single point, 101 runs (spin-polarised): from 44 s (24 atoms, 64 k-points) to 7.3 min (48 atoms, 32 k-points) on 16 vCPUs, summing to 3.2 h.", "Our DFT code, PBEsol+U single point, 4 runs (24 atoms, spin-polarised): from 9 s (16 k-points, light settings) to 18 s (24 k-points) on 4 vCPUs (AMD EPYC), summing to 53 s.", "Our DFT code, PBEsol+U search for the lowest filling of the orbitals, 2 runs (24 atoms, 9 k-points, spin-polarised, light settings): 8 s to 1.7 min each on 4 vCPUs (AMD EPYC).", "Our DFT code, PBEsol+U relaxation, 2 runs (24 atoms, spin-polarised): 13 s (108 k-points, 2 steps) and 22 s (24 k-points, 10 steps) on 16 vCPUs (AMD EPYC).", "Our DFT code, PBEsol+U single point with band energies, 3 runs (24 atoms, 108 k-points, spin-polarised): from 23 s (bands at 76 k-points) to 25 s (bands at 15 k-points) on 16 vCPUs (AMD EPYC), summing to 72 s.", "Our DFT code, PBEsol+U DFPT permittivity and Born charges with their ground state (24 atoms, 72 k-points, further k-points of its own for the field's response, spin-polarised): 1.9 min on 16 vCPUs (AMD EPYC).", "phonopy, phonon spectrum and thermal properties from given force constants (12 atoms): 6 s on 4 vCPUs (AMD EPYC).", "phonopy, phonon density of states from given force constants (12 atoms): 3 s on 4 vCPUs (AMD EPYC).", "Together these used 52 vCPU-hours."]}}